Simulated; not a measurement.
{"property": "migration barrier of a dopant or an impurity", "host": "BeO", "host_structure": "wurtzite", "guest": "Si", "defect": "interstitial Si", "charge": 0, "unpaired_electrons": 0, "choice_of_charge": "A rough first look in r²SCAN tried the charges +4, +2 and 0. This one was taken as the lowest of those over part of the gap. It needn't be the stable one at a given Fermi level.", "definition": "The highest point of the lowest path that was found on which the guest can travel without end in at least one direction, counted from the defect's lowest form (a form is a relaxed local minimum), at a fixed charge and spin. As for diffusion in equilibrium, the path needn't pass through that form, though a guest that starts there has to get out of it first. The guest may take a host atom's site while that atom stays beside it (within 3.3 Å for the lowest form, unless the path has a lower one, and about 4.6 Å on the way, or 0.3 Å more in the larger cell). It leaves out the energy to form the defect, and any trapping at others.", "method": "Plane-wave PAW DFT in our DFT code, on the host's r²SCAN lattice, with the supercell fixed and all atoms free. Forms were relaxed from many starts and joined by climbing-image elastic bands, in r²SCAN at 420 eV, in 144 sites with one mean-value k-point. The search then went on from its low forms and hops in 432 sites with the Γ point. In all it took 108 relaxations and 112 bands in r²SCAN. r²SCAN's barrier is from single points on the deciding structures, at 520 eV with one mean-value k-point. HSE06's adds to each of those the change from r²SCAN to HSE06 in the 144-site cell, where both relaxed the forms and the bands. HSE06 had no search of its own. The barrier has no spin polarisation. Single points at 420 eV, with the searches' k-points, then tested the lowest form and the highest saddle against r²SCAN's triplet and, if that lay under 2.5 eV above, against a start with opposite spins. Warnings about magnetism can come from those. There is no zero-point, thermal, spin–orbit or added dispersion term.", "known_errors": "Against measured barriers of interstitials, r²SCAN missed 13 in covalent semiconductors, mostly silicon, by 0.11 eV on average (at worst 0.75 too low); 5 of H, Li and He in TiO₂, SnO₂ and In₂O₃ by 0.42 eV on average (at worst 1.15 too low); and 10 loosely measured ones, most in nitrides, by 0.43 eV on average (at worst 1.15 too low). HSE06 did about as well. None was of a halogen or in HfO₂, ZrO₂ or Al₂O₃, and a measured barrier can include trapping or be along a harder direction. The search can miss a lower form or path. A second one, with other random starts and twice the effort, moved 3 of 97 barriers by over 0.1 eV. VASP, on the same structures, came within 0.02 eV of 18 r²SCAN barriers of closed-shell defects in hosts with a gap, on average, and 0.11 at worst.", "doubts": ["Some of these results are doubtful; see the notes after them."], "migration_barrier_eV": {"r2SCAN": 0.54, "HSE06": 0.55}, "r2SCAN_barrier_is_for_travel": "within the (0 0 1) plane", "directions": {"about": "These are r²SCAN's as relaxed, and those by extent count from form A. Directions and planes are in the conventional cell, and stand for their equivalents, which together may span more dimensions than one path does. All but the lowest had a lighter search, and so are upper bounds.", "r2SCAN_barriers_by_extent_of_travel_eV": {"within the (0 0 1) plane": 0.54, "in all three dimensions": 0.82}, "if_it_never_rests_on_a_host_site": {"r2SCAN_barrier_eV": 0.7, "from_a_form_whose_r2SCAN_energy_is_eV": 0.12, "which_is": "Si 0.7 Å from a site of Be, with a displaced Be atom 1.9 Å from it. Nearest to the guest are 2 O at 1.73 to 1.79 Å, 1 Be at 1.90 Å and 1 Be at 2.15 Å."}}, "path": {"about": "Structures and energies here are r²SCAN's as relaxed, before the final single points, and energies count from form A. A letter stands for all of a form's copies by symmetry, and a hop may be taken either way. Up to five of the lowest forms are listed, with those on the path. Other atoms than those named may lie well off their sites.", "forms": {"A": {"r2SCAN_energy_eV": 0.0, "is": "Si 0.5 Å from a site of O, with a displaced O atom 1.6 Å from it. Nearest to the guest are 1 O at 1.61 Å and 2 Be at 1.94 to 1.95 Å."}, "B": {"r2SCAN_energy_eV": 0.12, "is": "Si 0.7 Å from a site of Be, with a displaced Be atom 1.9 Å from it. Nearest to the guest are 2 O at 1.73 to 1.79 Å, 1 Be at 1.90 Å and 1 Be at 2.15 Å."}, "C": {"r2SCAN_energy_eV": 0.43, "is": "Si between the sites. Nearest to the guest are 3 O at 1.80 to 1.92 Å and 3 Be at 1.94 to 2.13 Å."}, "D": {"r2SCAN_energy_eV": 0.46, "is": "Si 0.9 Å from a site of Be, with a displaced Be atom 1.9 Å from it. Nearest to the guest are 1 O at 1.65 Å, 1 O at 1.86 Å and 2 Be at 1.94 to 2.03 Å."}, "E": {"r2SCAN_energy_eV": 0.53, "is": "Si between the sites. Nearest to the guest are 3 O at 1.82 to 2.00 Å and 3 Be at 1.95 to 2.16 Å."}}, "hops": [{"hop": 1, "between": ["B", "A"], "largest_moves": "Si by 1.2 Å", "r2SCAN_energies_along_it_eV": [0.12, 0.39, 0.54, 0.2, 0.0], "is_the_highest": true}, {"hop": 2, "between": ["B", "B"], "largest_moves": "Be by 1.1 Å and Si by 0.5 Å", "r2SCAN_energies_along_it_eV": [0.12, 0.3, 0.47, 0.3, 0.12]}, {"hop": 3, "between": ["A", "A"], "largest_moves": "Si by 2.1 Å, O by 1.0 Å and O by 1.0 Å", "r2SCAN_energies_along_it_eV": [0.0, 0.09, 0.22, 0.34, 0.43, 0.33, 0.21, 0.1, 0.0]}], "a_sequence_of_hops_that_repeats": [1, 2, 1, 3], "at_the_highest_saddle": "Nearest to the guest are 1 O at 1.62 Å and 2 Be at 1.93 to 2.06 Å."}, "r2SCAN_as_relaxed_by_sites_in_the_supercell_eV": {"144": 0.55, "432": 0.54, "144, for the larger cell's form and saddle": 0.55}, "structures": {"about": "The cells are the host's r²SCAN ones. The atoms are those within 4.5 Å of the guest, in Å from it, as r²SCAN relaxed them. The saddle needn't lie beside the lowest form.", "space_group": "P6_3mc (186)", "conventional_cell_ang": [[2.69, 0.0, 0.0], [-1.345, 2.33, 0.0], [0.0, 0.0, 4.37]], "supercell_ang": [[0.0, 13.979, 0.0], [-12.106, 6.99, 0.0], [0.0, 0.0, 17.479]], "lowest_form": ["Si 0.00 0.00 0.00", "O 0.92 -0.53 1.20", "Be -1.45 0.83 0.98", "Be 0.44 -0.25 -1.88", "Be 1.98 0.63 1.11", "Be 0.44 -2.03 1.11", "O -1.15 0.66 -1.99", "O -1.18 2.33 0.32", "O -2.61 -0.15 0.32", "O 1.62 2.06 0.34", "O -0.98 -2.45 0.34", "O 0.33 -1.86 -2.04", "O 1.78 0.64 -2.05", "Be -1.10 2.19 -1.35", "Be -2.45 -0.15 -1.35", "O -1.11 0.63 2.57", "Be 0.36 -0.21 2.90", "Be 1.66 2.12 -1.36", "Be -1.01 -2.50 -1.36", "Be 0.26 2.92 0.88", "Be -2.41 -1.69 0.88", "O 3.13 -0.17 0.31", "O 1.71 -2.63 0.31", "Be 3.04 -0.17 -1.35", "Be 1.66 -2.55 -1.35", "O 1.84 0.73 2.71", "O 0.28 -1.96 2.71", "O 0.30 2.91 -1.86", "O -2.38 -1.72 -1.86", "Be 3.00 -1.74 0.87", "Be -1.10 0.63 -3.59", "O 0.30 2.93 2.53", "O -2.39 -1.73 2.53", "Be -1.05 2.17 3.09", "Be -2.41 -0.18 3.09", "O 3.00 -1.73 -1.87", "Be -2.48 3.03 0.87", "Be -3.87 0.62 0.88", "O 0.31 -0.18 -4.05", "Be 0.31 -1.81 -3.63", "Be 1.72 0.63 -3.64", "Be 1.68 2.23 3.13", "Be -1.09 -2.58 3.13", "O -2.43 2.96 -1.88", "O -3.78 0.62 -1.88", "Be 3.00 2.94 0.87", "O 2.99 -1.73 2.54", "Be -1.05 -4.08 0.87", "O -3.79 2.18 0.33", "Be 3.07 -0.17 3.14", "Be 1.68 -2.58 3.14", "O 0.30 4.48 0.33"], "highest_saddle": ["Si 0.00 0.00 0.00", "O -0.92 0.37 1.28", "Be -0.57 -0.52 -1.77", "Be 1.37 -0.79 1.32", "O -0.32 1.68 -1.35", "O 1.25 -0.95 -1.64", "Be -0.45 1.82 1.54", "Be -1.93 -0.77 1.45", "Be 2.40 -0.02 -0.83", "O 1.08 -2.35 0.77", "Be 1.02 2.36 -0.81", "O 0.99 2.37 0.86", "Be 1.06 -2.38 -0.90", "O 2.66 0.02 0.85", "O -2.04 -0.98 -1.70", "O -1.72 -2.29 0.79", "Be -1.71 2.37 -0.83", "Be -1.75 -2.36 -0.87", "O 2.35 1.54 -1.38", "Be 2.39 1.56 1.36", "O -1.76 2.49 0.81", "O 1.04 -0.75 2.95", "Be -3.13 -0.03 -0.90", "O -3.19 -0.01 0.75", "Be -0.33 -3.05 1.32", "Be -0.35 1.60 -2.99", "O -0.36 -3.09 -1.43", "O -0.38 -0.06 -3.43", "Be -0.36 0.03 3.45", "Be 1.15 -0.87 -3.18", "O -0.34 1.69 3.13", "O -1.78 -0.82 3.08", "Be -3.05 1.56 1.32", "O -3.03 1.53 -1.40", "Be -1.94 -0.90 -3.25", "O 3.76 -0.79 -1.40", "O 2.36 1.57 3.01", "Be 2.35 1.54 -3.03", "Be 2.40 -3.13 1.33", "Be 3.87 -0.80 1.37", "O 2.39 -3.17 -1.41", "Be 2.38 0.02 3.53", "O 1.01 3.91 -1.38", "Be 1.01 3.93 1.36", "O -0.34 -3.08 2.97", "Be 1.01 -2.30 3.50", "O 2.40 0.01 -3.64", "O 1.00 2.31 -3.57", "Be 1.03 2.38 3.58", "Be -0.35 -3.14 -3.09", "Be 3.70 2.33 -0.84", "O 3.71 2.36 0.80", "Be 3.73 -2.34 -0.86", "O -1.70 3.91 -1.39", "O 3.74 -2.34 0.80", "O 1.01 -2.40 -3.66"]}, "notes_on_the_results": {"doubts": ["The test that the top is a first-order saddle didn't settle."]}, "warnings_in_any_run_including_those_set_aside": {"cutoff_below_recommended": "The cutoff of 420 eV is below the recommended 500 eV.", "barrier_in_doubt": "Irregular forces or failed SCFs left it unclear whether the highest-energy image is a first-order saddle point.", "neb_end_point": "The last end point is at least 0.129 eV higher than another geometry on the same side of the energy maximum, so the barrier from this end point is underestimated.", "lost_moment": "An atom or the cell lost its initial magnetic moment."}, "run_times": ["a first look at one charge, with several r²SCAN relaxations side by side, in our DFT code (145 atoms): 364 s on 16 vCPUs (AMD EPYC).", "a stretch of the search, which is many r²SCAN relaxations and elastic bands, in our DFT code, 4 runs (145 to 433 atoms): 1,564 to 6,436 s each on 16 vCPUs (AMD EPYC).", "r²SCAN single point, in our DFT code, 2 runs (145 atoms): 19 to 24 s each on 16 vCPUs (AMD EPYC).", "r²SCAN single point, at the higher cutoff and on the finer mesh, in our DFT code, 6 runs (433 atoms): 72 to 103 s each on 16 vCPUs (AMD EPYC).", "relaxations in r²SCAN and then in HSE06, in our DFT code, 2 runs (145 atoms): 104 to 111 s each on 16 vCPUs (AMD EPYC).", "elastic bands in r²SCAN and then in HSE06, with their ends' relaxations, in our DFT code, 4 runs (145 atoms): 423 to 626 s each on 16 vCPUs (AMD EPYC).", "HSE06 single point, in our DFT code (145 atoms): 47 s on 16 vCPUs (AMD EPYC).", "r²SCAN single points that test a closed shell against spin-polarised states, in our DFT code (433 atoms): 276 s on 16 vCPUs (AMD EPYC).", "r²SCAN and HSE06 single points that test a closed shell against spin-polarised states, in our DFT code, 2 runs (145 atoms): 302 to 340 s each on 16 vCPUs (AMD EPYC)."]}